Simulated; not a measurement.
{"formula": "CaYbNBr", "space_group": "R3m", "property": "effective masses", "method": {"name": "r²SCAN without spin–orbit coupling or phonons, as the bare bands' conductivity masses, averaged over each edge's carriers at 300 K", "program": "The DFT code and BoltzTraP2 26.3.1", "known_error": "Our tests don't cover masses that fail their checks, or that are from a gap under 0.1 eV."}, "notes": ["Carrier masses, by BoltzTraP2 on the DFT code's bands in r²SCAN without spin–orbit coupling, whose gap is 0.10 eV. They are averaged over the carriers in all of a band edge's valleys at 300 K, with one relaxation time. Below, k is in the reciprocal axes of the conventional cell. The figures in these notes are only a guide, and aren't given as values.", "Values are capped at 50 mₑ. A heavier mass is only rough, and the interpolation's noise can make it far too light.", "r²SCAN puts ytterbium's filled 4f states too high, so the holes here may be theirs where a real crystal's aren't.", "The remaining notes are on the crystal's structure and ground state.", "r²SCAN binds trivalent Yb too weakly, by about 0.6 eV for each Yb atom beyond its usual error, and divalent YbCl₂ by 0.4, in our tests against measurement.", "r²SCAN puts ytterbium's filled 4f states too high, so the real gap may be much wider than r²SCAN's."], "caution": "Some of these results are doubtful; see the notes after them.", "structure": {"cell": {"a": 3.66, "c": 20.568}, "sites": [["Ca", "3a", 0, 0, 0], ["Yb", "3a", 0, 0, 0.4524], ["N", "3a", 0, 0, 0.7296], ["Br", "3a", 0, 0, 0.2269]], "relaxed_in": "r²SCAN", "starting_structure": "a calculated one from the Open Quantum Materials Database"}, "values": {"electron_mass_mₑ": null, "hole_mass_mₑ": null}, "ground_state": {"method": "r²SCAN", "program": "dft", "energy_above_hull_meV_per_atom": 32, "magnetic_order": "none"}, "notes_on_the_results": {"notes": ["Electrons, whose edge lies at the zone-boundary point k = (0, 0.5, 1): 0.54 mₑ in the ab plane and 0.77 along c, with a harmonic mean of 0.60. Their density-of-states mass, with all bands and valleys, is 1.45 mₑ. At the edge's own wavevector, the next band lies 1.72 eV higher. Among the states within 0.1 eV of the edge, that vertical distance falls to about 1.60 eV.", "Holes, whose edge lies at a point near k = (0.18, 0, 0.56): 87 mₑ in the ab plane and 300 along c, with a harmonic mean of 110. Their density-of-states mass, with all bands and valleys, is 67 mₑ. At the edge's own wavevector, the next band lies 0.05 eV lower. Among the states within 0.1 eV of the edge, that vertical distance falls to zero.", "With a gap under 0.1 eV the masses are unsure, since a slight error in the levels could close it, or change a light mass greatly.", "The remaining notes are on the crystal's structure and ground state.", "Spin–orbit coupling takes the ground state's density of states at the Fermi level from 0.00 to 2.32 per eV per atom."]}, "run_times": {"this_property": ["r²SCAN single point with band energies, 7 runs (4 atoms, 338 k-points): from 9 s (bands at 1 k-point) to 29 s (bands at 320 k-points) on 4 vCPUs (Intel Xeon), summing to 2.2 min.", "BoltzTraP2, band interpolation and Boltzmann transport (4 atoms, 8 bands, 608 irreducible k-points): 47 s on 4 vCPUs (Intel Xeon).", "Together these used 12 vCPU-minutes."]}}